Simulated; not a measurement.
{"material": "amorphous Si₀.₆Ho₀.₄O₁.₈ on monolayer MoTe₂", "family": "amorphous insulators on monolayer channels", "design": {"channel": "MoTe2", "host": "Si", "guest": "Ho", "share": 0.4, "nitrogen": 0}, "what": "one periodic stack of amorphous Si₀.₆Ho₀.₄O₁.₈ and monolayer MoTe₂, with two interfaces", "formula": "Ho22Mo12H8O103Si33Te24", "method": "A stack is periodic, with one perfect trigonal prismatic sheet of 12 formula units between the two faces of a film of the insulator. The film was melted and quenched alone by the learned potential PET-MAD, with every mass set to 25 u, and four hydrogens on each face, which extra anions balance (two H₂O in an oxide). Restraints kept it within 21 Å, the anions apart, and each hydrogen on an anion near its face. That potential, with D3's dispersion, laid the sheet on the film and set the stack's height. Then r²SCAN+rVV10 relaxed its atoms for up to about eight steps at Γ, and r²SCAN at one other k-point lined up the sheet and the film's middle by the potentials at their atoms. The insulator's edges are medians over 6 cells of the glass alone, which PET-MAD quenched and r²SCAN relaxed. They are from PBE0 with 1/ε∞ of exact exchange, in one snapshot of PET-MAD's zero-point and 300 K vibrations. The sheet is cut from the 2H crystal, as r²SCAN+rVV10 relaxes that. Its edges are the free sheet's in HSE06, each moved as spin–orbit coupling moves r²SCAN's. The code is our DFT code, but for the crystal, the spin–orbit shifts and the glass's ε∞, which are VASP's.", "check_against_measurements": {"summary": "This method failed its check, against 20 barriers for holes by photoemission on MoS₂ and WS₂ of one or more layers. A change of insulator was 1.31 eV off (root mean square), where 0.5 was allowed and predicting no change gives 1.28. The values were 1.0 eV off, and the worst, one each of TiO₂ and ZnO, 2.5 eV. Three changes of channel on silica were 0.95 eV off, against 0.57. Six conduction edges by internal photoemission were from 0.4 eV too low to 1.4 eV too high. These figures are from before hydrogen was tethered to the anions in the melt. The channel's gap, which the barrier for electrons subtracts, is unchecked, as are the density, the permittivity and the bonds.", "properties": {}}, "known_limit": "Where our DFT code holds a lanthanide's 4f shell in the core, it uses pslibrary's PAW files with an added f projector. That projector was set by agreement with VASP, so a repeat in VASP isn't wholly independent.", "caveats": ["The barriers rest on the dipoles of the film's faces, which the potential and the assumed amount of hydrogen set, and the standard errors leave that out. The potential feels no long-range field, and nothing keeps a film unpolarised. So a stack's barriers are for the film's middle, between faces whose own can differ by 2 eV. An insulator that is grown on a sheet may meet it quite differently, and its screening of the sheet's gap isn't included.", "A stack has a gap if r²SCAN gives it over 0.3 eV at its one k-point. The others are averaged in, and the mean is unsound if they are the majority.", "The learned potential treated Ho as Y. DFT has Ho with its 4f shell in the core, so the edges leave out any 4f levels.", "By our own rule, a cell is partly crystallised if its cations' strongest Bragg peak is over half a perfect crystal's. Glassy ones have 0.15 to 0.4 of it, and some lie between.", "The hybrid's gaps of these glasses can miss those of real films by about 2 eV either way. Silica's is 9.9 eV against a measured 8.9 (Afanas'ev and Stesmans, 2000).", "The quick quench leaves defects in some films, such as molecules of water, or silicon with under four anions."], "against_photoemission": "This very pair wasn't compared. In the check's SiO₂ on multilayer MoTe₂, the insulator's conduction edge over the channel's valence edge is 0.28 eV below one group's measured value. This design may miss by another amount.", "this_stack": {"electron_barrier_ev": 2.123, "hole_barrier_ev": 4.218, "r2scan_gap_at_one_k_point_ev": 1.524}, "mean_of_all_stacks": {"electron_barrier_ev": 2.459, "hole_barrier_ev": 3.882, "percent_with_a_gap": 93.75}, "partly_crystallised": false, "strongest_bragg_peak_of_the_cations": 0.147, "closest_pair_across_without_hydrogen": {"atoms": "Te–O", "angstrom": 3.15}, "hydrogens_on_no_anion": 0, "oxygens_with_two_or_more_hydrogens": 0, "silicons_with_under_four_anions": 0, "quench_ps": 14.7, "structure_from_learned_potential": {"lattice_angstrom": [[12.271, 0.0, 0.0], [-6.135, 10.627, 0.0], [0.0, 0.0, 26.914]], "sites_fractional": [["Mo", 0.161, 0.6671, 0.0607], ["Te", 0.8282, 0.3326, 0.9931], ["Te", 0.8281, 0.3319, 0.1273], ["Mo", 0.3291, 0.0008, 0.06], ["Te", 0.9953, 0.6664, 0.9938], ["Te", 0.9952, 0.6676, 0.1272], ["Mo", 0.1636, 0.1662, 0.0582], ["Te", 0.8287, 0.8318, 0.9922], ["Te", 0.8293, 0.8335, 0.1261], ["Mo", 0.3281, 0.5003, 0.059], ["Te", 0.9947, 0.1666, 0.9927], ["Te", 0.996, 0.1637, 0.1246], ["Mo", 0.4964, 0.8331, 0.0602], ["Te", 0.1576, 0.4988, 0.9943], ["Te", 0.1621, 0.5003, 0.1262], ["Mo", 0.4964, 0.3334, 0.0592], ["Te", 0.1631, 0.9989, 0.9921], ["Te", 0.1622, 0.0006, 0.1262], ["Mo", 0.6623, 0.6665, 0.0597], ["Te", 0.33, 0.3345, 0.9919], ["Te", 0.3292, 0.3339, 0.1249], ["Mo", 0.8269, 0.9978, 0.0588], ["Te", 0.4957, 0.667, 0.9929], ["Te", 0.4949, 0.6653, 0.1261], ["Mo", 0.6626, 0.1655, 0.06], ["Te", 0.3282, 0.8329, 0.9943], ["Te", 0.3297, 0.834, 0.1272], ["Mo", 0.8295, 0.4997, 0.0605], ["Te", 0.4964, 0.1661, 0.9927], ["Te", 0.4962, 0.1671, 0.1262], ["Mo", 0.9961, 0.834, 0.0596], ["Te", 0.6641, 0.5, 0.993], ["Te", 0.6617, 0.4999, 0.1266], ["Mo", 0.9935, 0.3326, 0.0602], ["Te", 0.661, 0.9994, 0.9923], ["Te", 0.6629, 0.9987, 0.1269], ["O", 0.1586, 0.3904, 0.4147], ["O", 0.8407, 0.8745, 0.8119], ["O", 0.4111, 0.4629, 0.8256], ["Si", 0.6043, 0.3918, 0.6548], ["O", 0.4622, 0.3462, 0.6318], ["Si", 0.5414, 0.9491, 0.5932], ["Ho", 0.9037, 0.216, 0.3194], ["Si", 0.1335, 0.3007, 0.2554], ["Si", 0.9361, 0.4709, 0.7663], ["Si", 0.5153, 0.2726, 0.4083], ["O", 0.1203, 0.3183, 0.7434], ["O", 0.9511, 0.1346, 0.6956], ["O", 0.5038, 0.6408, 0.5009], ["Ho", 0.9069, 0.9827, 0.3823], ["O", 0.785, 0.8113, 0.5384], ["O", 0.9822, 0.2424, 0.2377], ["O", 0.7876, 0.6036, 0.4268], ["O", 0.5181, 0.6078, 0.3636], ["O", 0.6008, 0.3514, 0.3635], ["Si", 0.5658, 0.7619, 0.3672], ["Si", 0.3032, 0.9881, 0.5872], ["Ho", 0.4827, 0.3006, 0.5377], ["O", 0.8177, 0.4852, 0.7444], ["O", 0.9167, 0.7539, 0.7369], ["O", 0.456, 0.6009, 0.2695], ["Si", 0.4114, 0.5185, 0.3212], ["O", 0.8381, 0.2515, 0.5271], ["Ho", 0.0461, 0.9003, 0.7972], ["O", 0.1059, 0.2602, 0.3136], ["Si", 0.26, 0.0501, 0.6946], ["O", 0.5293, 0.8604, 0.6411], ["O", 0.9368, 0.699, 0.5269], ["O", 0.2849, 0.9887, 0.6464], ["O", 0.057, 0.5617, 0.2581], ["O", 0.045, 0.2456, 0.4913], ["O", 0.7102, 0.9151, 0.7497], ["O", 0.832, 0.3095, 0.6236], ["Si", 0.5465, 0.4915, 0.8425], ["O", 0.9249, 0.5877, 0.3295], ["Si", 0.9632, 0.4916, 0.3037], ["O", 0.6542, 0.5322, 0.7959], ["O", 0.6882, 0.9782, 0.8353], ["O", 0.3154, 0.8737, 0.4131], ["O", 0.9865, 0.8171, 0.2577], ["O", 0.2134, 0.4389, 0.2362], ["O", 0.7167, 0.5105, 0.629], ["O", 0.9209, 0.5233, 0.8907], ["Ho", 0.3086, 0.4959, 0.766], ["O", 0.6619, 0.0841, 0.6154], ["O", 0.1026, 0.7147, 0.6887], ["O", 0.0356, 0.0077, 0.5421], ["O", 0.8956, 0.1232, 0.7902], ["O", 0.378, 0.4105, 0.5488], ["Ho", 0.7141, 0.1649, 0.7969], ["O", 0.6646, 0.7949, 0.2222], ["Si", 0.7948, 0.9742, 0.8013], ["Si", 0.2566, 0.1695, 0.44], ["Si", 0.8874, 0.9527, 0.5566], ["O", 0.6764, 0.3239, 0.5501], ["O", 0.5646, 0.3351, 0.462], ["O", 0.3777, 0.3781, 0.3154], ["Ho", 0.0708, 0.8745, 0.495], ["O", 0.2206, 0.3216, 0.6307], ["Ho", 0.7474, 0.6985, 0.6099], ["Si", 0.927, 0.1924, 0.5322], ["Ho", 0.7159, 0.7263, 0.7522], ["O", 0.4451, 0.779, 0.3766], ["O", 0.902, 0.8626, 0.4481], ["O", 0.4094, 0.1381, 0.8331], ["O", 0.4099, 0.8024, 0.8762], ["O", 0.5492, 0.3723, 0.8685], ["Ho", 0.772, 0.5192, 0.5022], ["Si", 0.5433, 0.7553, 0.256], ["O", 0.3175, 0.1189, 0.5662], ["Ho", 0.0346, 0.6673, 0.5893], ["O", 0.0062, 0.2273, 0.583], ["O", 0.8803, 0.3425, 0.7947], ["O", 0.1268, 0.1604, 0.4175], ["O", 0.643, 0.2085, 0.8666], ["O", 0.687, 0.7561, 0.6761], ["O", 0.2304, 0.9141, 0.8052], ["O", 0.3619, 0.0783, 0.7369], ["O", 0.5792, 0.9088, 0.5432], ["Si", 0.1726, 0.4984, 0.3769], ["O", 0.2894, 0.232, 0.4918], ["O", 0.0569, 0.992, 0.3358], ["Si", 0.1352, 0.5996, 0.6859], ["Si", 0.5505, 0.2504, 0.8443], ["Ho", 0.5034, 0.8314, 0.7974], ["O", 0.4296, 0.9789, 0.5811], ["Ho", 0.0814, 0.8208, 0.3305], ["O", 0.5077, 0.6782, 0.7523], ["Si", 0.3046, 0.759, 0.3793], ["O", 0.6146, 0.8117, 0.3107], ["O", 0.2802, 0.5513, 0.8945], ["Ho", 0.4706, 0.6675, 0.6687], ["O", 0.2838, 0.5315, 0.3353], ["O", 0.8434, 0.018, 0.3129], ["O", 0.0358, 0.7781, 0.4133], ["O", 0.1886, 0.2044, 0.2392], ["O", 0.0785, 0.0854, 0.7725], ["Si", 0.062, 0.2493, 0.4311], ["O", 0.24, 0.0277, 0.4406], ["O", 0.6739, 0.8407, 0.4072], ["O", 0.7103, 0.625, 0.2768], ["O", 0.7286, 0.1561, 0.7055], ["O", 0.6154, 0.2985, 0.787], ["Ho", 0.0468, 0.3234, 0.6595], ["O", 0.5941, 0.4281, 0.7121], ["O", 0.3063, 0.6554, 0.8072], ["Ho", 0.2553, 0.6271, 0.2621], ["Si", 0.0216, 0.1672, 0.7512], ["O", 0.9107, 0.4843, 0.5507], ["O", 0.4761, 0.1221, 0.4091], ["O", 0.8453, 0.0408, 0.523], ["O", 0.2694, 0.1848, 0.6846], ["Ho", 0.7306, 0.5405, 0.3447], ["O", 0.9321, 0.1784, 0.4013], ["Si", 0.8114, 0.341, 0.5648], ["Si", 0.3677, 0.0237, 0.7917], ["O", 0.0428, 0.4507, 0.3462], ["O", 0.2377, 0.7504, 0.3266], ["O", 0.8579, 0.9482, 0.6145], ["Si", 0.7026, 0.203, 0.6539], ["O", 0.3824, 0.4516, 0.6979], ["O", 0.3644, 0.2467, 0.3984], ["Si", 0.0199, 0.6429, 0.8562], ["O", 0.103, 0.5456, 0.6295], ["Si", 0.6741, 0.4335, 0.7598], ["Ho", 0.6466, 0.8276, 0.4915], ["O", 0.1571, 0.676, 0.8806], ["Si", 0.2772, 0.6654, 0.8645], ["Ho", 0.2322, 0.1717, 0.3242], ["O", 0.5324, 0.6239, 0.5988], ["O", 0.0238, 0.4791, 0.718], ["Ho", 0.8181, 0.8417, 0.2754], ["Ho", 0.751, 0.9791, 0.6711], ["Si", 0.0173, 0.7866, 0.6924], ["O", 0.2805, 0.0124, 0.3442], ["O", 0.2162, 0.6255, 0.4082], ["Si", 0.8909, 0.7481, 0.4137], ["O", 0.6186, 0.5242, 0.5378], ["O", 0.8507, 0.7682, 0.3567], ["O", 0.437, 0.786, 0.2393], ["Si", 0.3359, 0.3289, 0.6636], ["O", 0.8479, 0.3512, 0.2944], ["O", 0.186, 0.863, 0.5608], ["O", 0.4854, 0.9957, 0.7869], ["O", 0.6109, 0.2617, 0.6562], ["O", 0.1177, 0.934, 0.709], ["Ho", 0.1861, 0.2213, 0.5592], ["O", 0.0228, 0.5939, 0.7996], ["O", 0.9913, 0.7551, 0.8553], ["Si", 0.4983, 0.5511, 0.5451], ["Si", 0.334, 0.009, 0.3984], ["O", 0.6103, 0.6194, 0.8764], ["O", 0.9529, 0.7573, 0.6378], ["O", 0.2704, 0.6181, 0.7017], ["H", 0.9672, 0.2969, 0.2164], ["H", 0.2451, 0.2327, 0.2109], ["H", 0.6448, 0.5921, 0.2522], ["H", 0.9661, 0.744, 0.2376], ["H", 0.6996, 0.6595, 0.8826], ["H", 0.8402, 0.4594, 0.8773], ["H", 0.3345, 0.5231, 0.88], ["H", 0.4123, 0.8609, 0.9006]]}, "structure_after_r2scan": {"lattice_angstrom": [[12.271, 0.0, 0.0], [-6.135, 10.627, 0.0], [0.0, 0.0, 26.914]], "sites_fractional": [["Mo", 0.1559, 0.6784, 0.0599], ["Te", 0.8234, 0.3436, 0.9931], ["Te", 0.8235, 0.3431, 0.1272], ["Mo", 0.3243, 0.0128, 0.0592], ["Te", 0.99, 0.6769, 0.9926], ["Te", 0.9905, 0.6792, 0.1267], ["Mo", 0.1585, 0.1765, 0.058], ["Te", 0.8233, 0.8428, 0.9923], ["Te", 0.8263, 0.8446, 0.1259], ["Mo", 0.322, 0.5106, 0.0594], ["Te", 0.9897, 0.1778, 0.9924], ["Te", 0.9916, 0.175, 0.1244], ["Mo", 0.4919, 0.8445, 0.0604], ["Te", 0.1541, 0.5109, 0.9936], ["Te", 0.1573, 0.5135, 0.1266], ["Mo", 0.4925, 0.3452, 0.0593], ["Te", 0.1582, 0.0105, 0.9911], ["Te", 0.1579, 0.0116, 0.1258], ["Mo", 0.6576, 0.6766, 0.06], ["Te", 0.3257, 0.346, 0.9919], ["Te", 0.3238, 0.3434, 0.125], ["Mo", 0.822, 0.0091, 0.059], ["Te", 0.4907, 0.6772, 0.9933], ["Te", 0.4891, 0.6753, 0.1263], ["Mo", 0.6573, 0.1761, 0.0599], ["Te", 0.3246, 0.8448, 0.994], ["Te", 0.3239, 0.8457, 0.1265], ["Mo", 0.8243, 0.5107, 0.0603], ["Te", 0.4924, 0.1785, 0.9924], ["Te", 0.4908, 0.1779, 0.1263], ["Mo", 0.9923, 0.8453, 0.0588], ["Te", 0.6597, 0.5114, 0.9928], ["Te", 0.6574, 0.5108, 0.1271], ["Mo", 0.99, 0.3445, 0.0602], ["Te", 0.6561, 0.0101, 0.9923], ["Te", 0.6581, 0.0101, 0.1273], ["O", 0.158, 0.3938, 0.4174], ["O", 0.8456, 0.8714, 0.8103], ["O", 0.4156, 0.4567, 0.8215], ["Si", 0.6062, 0.3864, 0.6534], ["O", 0.4641, 0.3415, 0.6305], ["Si", 0.5461, 0.9448, 0.5938], ["Ho", 0.8988, 0.2166, 0.3217], ["Si", 0.1286, 0.3019, 0.2584], ["Si", 0.9384, 0.4653, 0.7631], ["Si", 0.5166, 0.2747, 0.4077], ["O", 0.1246, 0.3149, 0.742], ["O", 0.9529, 0.1325, 0.6952], ["O", 0.509, 0.6427, 0.5034], ["Ho", 0.9048, 0.9842, 0.383], ["O", 0.7896, 0.8089, 0.5412], ["O", 0.9778, 0.2481, 0.2416], ["O", 0.7876, 0.6051, 0.4281], ["O", 0.5126, 0.6076, 0.3659], ["O", 0.6045, 0.3561, 0.3638], ["Si", 0.5631, 0.7619, 0.369], ["Si", 0.3073, 0.9857, 0.585], ["Ho", 0.4856, 0.3013, 0.5368], ["O", 0.8198, 0.4778, 0.7403], ["O", 0.9185, 0.7507, 0.7357], ["O", 0.4524, 0.6025, 0.2717], ["Si", 0.4068, 0.5194, 0.323], ["O", 0.8445, 0.2531, 0.5276], ["Ho", 0.0497, 0.8966, 0.7954], ["O", 0.1, 0.2593, 0.3165], ["Si", 0.2635, 0.0456, 0.6937], ["O", 0.5352, 0.8572, 0.6419], ["O", 0.941, 0.6989, 0.5251], ["O", 0.2817, 0.9857, 0.6437], ["O", 0.0557, 0.5616, 0.2613], ["O", 0.0476, 0.2418, 0.4922], ["O", 0.7135, 0.9116, 0.7496], ["O", 0.8343, 0.3077, 0.6233], ["Si", 0.55, 0.4849, 0.8399], ["O", 0.9265, 0.593, 0.3323], ["Si", 0.962, 0.4937, 0.3069], ["O", 0.6584, 0.5271, 0.7933], ["O", 0.692, 0.9739, 0.8352], ["O", 0.3141, 0.8768, 0.4139], ["O", 0.9819, 0.8185, 0.2608], ["O", 0.2113, 0.4401, 0.2398], ["O", 0.7186, 0.5067, 0.6281], ["O", 0.8966, 0.5174, 0.8788], ["Ho", 0.312, 0.4925, 0.7649], ["O", 0.6668, 0.08, 0.6155], ["O", 0.1065, 0.7111, 0.6894], ["O", 0.0394, 0.0067, 0.5435], ["O", 0.8989, 0.1203, 0.7897], ["O", 0.382, 0.4101, 0.55], ["Ho", 0.7181, 0.1592, 0.7954], ["O", 0.6625, 0.7968, 0.2247], ["Si", 0.7989, 0.9709, 0.8011], ["Si", 0.2594, 0.1737, 0.44], ["Si", 0.8916, 0.9512, 0.559], ["O", 0.6784, 0.3224, 0.5495], ["O", 0.5646, 0.334, 0.462], ["O", 0.3697, 0.3779, 0.3177], ["Ho", 0.0721, 0.8758, 0.4947], ["O", 0.223, 0.3151, 0.6314], ["Ho", 0.7505, 0.6956, 0.6118], ["Si", 0.9309, 0.1913, 0.5336], ["Ho", 0.7201, 0.7242, 0.7532], ["O", 0.4437, 0.7819, 0.3777], ["O", 0.8986, 0.8646, 0.4502], ["O", 0.4146, 0.1328, 0.8298], ["O", 0.4043, 0.7778, 0.8772], ["O", 0.5516, 0.3656, 0.8657], ["Ho", 0.7747, 0.5201, 0.5025], ["Si", 0.5406, 0.7569, 0.2582], ["O", 0.325, 0.1172, 0.5633], ["Ho", 0.0392, 0.6675, 0.587], ["O", 0.0117, 0.2264, 0.584], ["O", 0.8845, 0.3388, 0.7932], ["O", 0.1304, 0.1648, 0.4169], ["O", 0.647, 0.2005, 0.8633], ["O", 0.6912, 0.7533, 0.6773], ["O", 0.2327, 0.9092, 0.8031], ["O", 0.3681, 0.0677, 0.7339], ["O", 0.5849, 0.9045, 0.544], ["Si", 0.1708, 0.5014, 0.3794], ["O", 0.292, 0.2358, 0.4919], ["O", 0.053, 0.993, 0.3379], ["Si", 0.1378, 0.5955, 0.6837], ["Si", 0.5553, 0.2448, 0.842], ["Ho", 0.5068, 0.8246, 0.8004], ["O", 0.4322, 0.9722, 0.582], ["Ho", 0.078, 0.8229, 0.3319], ["O", 0.5118, 0.6758, 0.7526], ["Si", 0.3029, 0.7612, 0.3804], ["O", 0.6137, 0.8116, 0.313], ["O", 0.2575, 0.5205, 0.8855], ["Ho", 0.4762, 0.6659, 0.6701], ["O", 0.2798, 0.534, 0.3371], ["O", 0.8406, 0.0191, 0.3151], ["O", 0.0345, 0.7835, 0.4146], ["O", 0.182, 0.2043, 0.2421], ["O", 0.0815, 0.0821, 0.7715], ["Si", 0.0633, 0.2503, 0.4318], ["O", 0.2416, 0.0315, 0.4412], ["O", 0.6724, 0.8396, 0.4089], ["O", 0.7077, 0.628, 0.2798], ["O", 0.7305, 0.1531, 0.7055], ["O", 0.6207, 0.2929, 0.7847], ["Ho", 0.0532, 0.3207, 0.66], ["O", 0.5945, 0.4202, 0.7107], ["O", 0.3072, 0.6515, 0.8035], ["Ho", 0.2532, 0.6274, 0.2635], ["Si", 0.0247, 0.164, 0.7505], ["O", 0.9114, 0.485, 0.5507], ["O", 0.4766, 0.1238, 0.407], ["O", 0.8484, 0.0391, 0.5258], ["O", 0.2766, 0.183, 0.6864], ["Ho", 0.7337, 0.5449, 0.3458], ["O", 0.9323, 0.1793, 0.4026], ["Si", 0.8137, 0.341, 0.5647], ["Si", 0.3715, 0.0159, 0.7898], ["O", 0.0393, 0.4522, 0.3503], ["O", 0.2339, 0.7509, 0.3281], ["O", 0.8628, 0.9459, 0.617], ["Si", 0.7059, 0.1997, 0.6535], ["O", 0.3873, 0.4502, 0.6972], ["O", 0.3664, 0.2493, 0.3982], ["Si", 0.0166, 0.6364, 0.8512], ["O", 0.1049, 0.5462, 0.6268], ["Si", 0.6775, 0.4276, 0.7577], ["Ho", 0.6548, 0.826, 0.4925], ["O", 0.1498, 0.6593, 0.8768], ["Si", 0.2692, 0.6476, 0.8609], ["Ho", 0.2264, 0.1716, 0.3254], ["O", 0.5381, 0.6213, 0.601], ["O", 0.0254, 0.4713, 0.7146], ["Ho", 0.8142, 0.8435, 0.2766], ["Ho", 0.7527, 0.9751, 0.6721], ["Si", 0.0206, 0.7821, 0.6918], ["O", 0.2751, 0.0129, 0.3447], ["O", 0.2158, 0.6291, 0.4107], ["Si", 0.8884, 0.7509, 0.4154], ["O", 0.6223, 0.5233, 0.5384], ["O", 0.8485, 0.771, 0.3586], ["O", 0.4341, 0.7889, 0.2434], ["Si", 0.3405, 0.3258, 0.6639], ["O", 0.8446, 0.354, 0.2989], ["O", 0.1896, 0.862, 0.5581], ["O", 0.488, 0.9853, 0.7864], ["O", 0.6118, 0.2557, 0.6541], ["O", 0.1208, 0.9301, 0.7084], ["Ho", 0.1901, 0.2209, 0.5593], ["O", 0.0265, 0.5916, 0.7943], ["O", 0.9955, 0.7532, 0.8519], ["Si", 0.5028, 0.5509, 0.5468], ["Si", 0.3328, 0.0115, 0.398], ["O", 0.6119, 0.6143, 0.8726], ["O", 0.9572, 0.7525, 0.6368], ["O", 0.2717, 0.609, 0.6987], ["H", 0.9632, 0.3025, 0.2199], ["H", 0.2365, 0.2305, 0.2131], ["H", 0.646, 0.5925, 0.2538], ["H", 0.9672, 0.7511, 0.2382], ["H", 0.6968, 0.6467, 0.8846], ["H", 0.8824, 0.434, 0.8717], ["H", 0.3218, 0.5002, 0.8761], ["H", 0.4084, 0.8266, 0.9063]]}, "definitions": "The barrier for holes is the channel's valence edge less the insulator's, and that for electrons is the insulator's conduction edge less the channel's. By our own rule, the glass's valence edge passes over one filled level for every 20 anions, which in oxides usually puts it 0.2 to 0.7 eV under the highest, and with nitrogen can put it further. Its conduction edge passes over up to as many empty levels that are spread over fewer than ten atoms.", "run_times": ["r²SCAN and HSE06 on the channel in our DFT code, 2 runs (3 to 12 atoms): 17 to 235 s each on 16 vCPUs (AMD EPYC, Intel Xeon).", "melt, quench and vibrations of the glass with PET-MAD, 6 runs (112 atoms): 2,403 to 2,603 s each on 4 vCPUs (AMD EPYC).", "r²SCAN relaxation of the glass in our DFT code, 6 runs (112 atoms): 119 to 552 s each on 16 vCPUs (AMD EPYC, Intel Xeon).", "levels of the glass in our DFT code, once with HSE06 and twice with dielectric-dependent PBE0, 6 runs (112 atoms): 223 to 451 s each on 16 vCPUs (AMD EPYC, Intel Xeon).", "melt and quench of the film with PET-MAD, 16 runs (166 atoms): 2,408 to 3,387 s each on 4 vCPUs (AMD EPYC).", "relaxation of the sheet on the film with PET-MAD and D3, 16 runs (202 atoms): 438 to 1,472 s each on 4 vCPUs (AMD EPYC).", "r²SCAN+rVV10 relaxation of the stack in our DFT code, 16 runs (202 atoms): 120 to 511 s each on 16 vCPUs (AMD EPYC, Intel Xeon)."]}